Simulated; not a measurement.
{"material": "amorphous Hf₅₂Si₃₂La₁₆ oxynitride with 20% N", "nominal_atomic_percent": {"Hf": 18.94, "La": 5.83, "N": 12.72, "O": 50.86, "Si": 11.66}, "how_its_cells_were_made": "The learned potential PET-MAD-S 1.6 cooled 6 melts of about 97 atoms (starting temperature 4100 to 4500 K) at 91 to 99 K/ps, with its pressure corrected to DFT's, to 45% of their starting temperature, and then to 300 K in a few ps. VASP, in r²SCAN+rVV10 without spin, then relaxed each glass's atoms and volume at 0 K. Springs kept the hot anions from pairing. So fast a quench leaves more disorder than a real glass has, and the composition may really crystallise or unmix.", "cell": "Number 3 of 6. One cell's values scatter about the glass's.", "atoms_in_the_cell": {"Hf": 18, "La": 6, "N": 12, "O": 49, "Si": 11}, "structure": {"method": "A learned potential's quench, last relaxed in r²SCAN+rVV10 by our DFT code.", "cubic_cell_side_angstrom": 10.956, "positions_angstrom": {"Hf": [[7.82, 7.41, 10.73], [7.51, 0.43, 1.48], [4.77, 0.23, 7.22], [5.41, 5.35, 9.96], [2.43, 6.32, 8.79], [3.69, 3.29, 4.47], [7.69, 10.82, 9.15], [7.8, 3.09, 10.66], [2.52, 0.3, 5.01], [2.02, 9.12, 2.21], [0.1, 0.29, 0.62], [6.42, 5.91, 5.55], [9.5, 8.94, 2.03], [1.16, 5.49, 2.94], [0.4, 7.21, 0.18], [3.24, 8.09, 5.5], [10.44, 1.91, 9.1], [10.52, 9.5, 5.17]], "La": [[4.54, 8.92, 10.46], [4.77, 6.5, 2.47], [7.46, 2.71, 6.57], [2.85, 2.24, 9.27], [9.56, 5.24, 8.2], [1.65, 9.87, 8.3]], "N": [[9.42, 7.19, 0.96], [0.18, 9.23, 0.72], [6.81, 8.96, 9.25], [2.01, 0.06, 1.51], [0.34, 5.19, 6.58], [7.09, 1.06, 10.61], [4.54, 1.18, 5.09], [9.74, 2.53, 0.14], [2.14, 7.29, 7.07], [3.6, 4.55, 8.62], [5.05, 3.4, 2.73], [0.77, 3.44, 9.64]], "O": [[8.54, 7.27, 8.72], [6.95, 4.75, 3.82], [4.33, 6.93, 9.34], [6.81, 7.6, 4.51], [8.74, 9.16, 4.06], [6.78, 0.61, 7.56], [1.95, 3.24, 5.53], [3.0, 9.53, 3.97], [6.29, 6.96, 7.26], [9.45, 0.12, 1.93], [2.13, 8.11, 9.96], [4.71, 2.29, 7.69], [10.17, 2.82, 5.91], [3.93, 10.74, 9.04], [1.63, 7.1, 1.78], [7.87, 8.9, 6.6], [2.89, 4.73, 3.26], [0.29, 1.09, 7.43], [10.5, 7.78, 6.2], [4.99, 4.2, 5.96], [5.67, 3.4, 10.89], [0.43, 6.28, 9.36], [7.68, 9.35, 1.02], [2.74, 0.66, 6.96], [0.23, 9.06, 3.37], [9.62, 0.02, 9.6], [0.54, 0.74, 4.74], [3.87, 8.43, 1.67], [9.37, 0.17, 5.94], [1.45, 6.81, 4.58], [4.31, 9.36, 6.52], [6.19, 4.3, 8.29], [5.83, 0.36, 2.57], [3.46, 2.33, 0.82], [7.63, 5.2, 10.31], [0.99, 2.43, 1.39], [0.02, 4.33, 4.0], [4.03, 5.0, 0.67], [4.44, 6.66, 4.83], [6.92, 2.03, 4.22], [6.01, 6.9, 0.43], [7.98, 4.93, 6.36], [0.37, 4.95, 1.04], [6.52, 10.35, 4.88], [7.57, 2.76, 1.83], [2.69, 1.83, 3.39], [1.46, 9.61, 5.92], [1.11, 0.7, 9.86], [8.65, 2.83, 8.63]], "Si": [[0.21, 3.48, 0.31], [6.71, 3.31, 3.11], [5.84, 0.69, 4.15], [0.81, 6.72, 6.12], [10.57, 1.23, 5.98], [4.76, 3.91, 7.61], [2.35, 1.63, 1.84], [7.31, 8.03, 7.9], [0.43, 3.92, 5.5], [4.56, 3.51, 1.13], [7.42, 9.0, 5.01]]}}, "density": {"method": "The volume that VASP's r²SCAN+rVV10 gave after the learned potential's quench.", "known_error": "It was 4% from the measured density (root mean square) in 45 oxide glasses and dense films.", "g_per_cm3": 6.7}, "thermal_conductivity": {"method": "Calculated by the harmonic theory of Allen and Feldman, in r²SCAN+rVV10 without spin, by our plane-wave PAW DFT code. That relaxed the cell's atoms again at its volume, to 0.003 eV/Å, and found its force constants by perturbation theory, at 500 eV and Γ. They were interpolated to 4×4×4 wavevectors, with the long-ranged forces of the Born charges. A mode's diffusivity sums its couplings to the others by the heat flux, and we gave that sum's delta function a Gaussian's standard deviation of 1.3 meV, which is four spacings of the lower half of the modes. The modes have Bose–Einstein statistics, and the structure is frozen at every temperature. Anharmonicity, the long free paths of sound waves, any electrons' heat and a film's interfaces are left out.", "known_error": "It usually reads low, and it failed its check on films. For about 55 bulk oxide glasses at room temperature, it gave a median 0.8 of the measured value, and 0.65 to 1.1 for eight in ten. About a quarter of those were measured as diffusivities, which we multiplied by our own heat capacities. For 19 oxide and nitride films the median was 0.8 too, but that range was 0.5 to 1.6, and it predicted the changes between one laboratory's films no better than assuming none. In–Zn and In–Ga–Zn oxides read 0.45 to 0.75, and no oxide of Hf or Zr could be checked. Other temperatures are nearly unchecked, and the cold values can be much lower still, as Si₃N₄'s was at 100 K.", "at_300_k_w_per_m_k": 0.663, "along_x_y_and_z_at_300_k_w_per_m_k": [0.586, 0.749, 0.656], "by_temperature_w_per_m_k": {"100 K": 0.352, "150 K": 0.467, "200 K": 0.553, "250 K": 0.616, "300 K": 0.663, "400 K": 0.724, "500 K": 0.76, "600 K": 0.783}}, "dielectric_response": {"method": "Perturbation theory in r²SCAN+rVV10 by our DFT code, on a shifted 2×2×2 mesh, with the ions' part from the harmonic modes at Γ. One soft mode can dominate that part in a cell.", "known_error": "These weren't themselves checked against measurements. In 356 oxide cells both constants were a median 2% above those of a method in VASP, whose static constant erred by about 25% against measured oxides. That one was 1.6 to 1.8 times too high for five of nine films with much La or Zr, and only 0.4 to 0.6 of the four highest measured constants, those of Nb₂O₅, SrTa₂O₆, LaLuO₃ and a bismuth borate.", "electronic_dielectric_constant": 3.99, "static_dielectric_constant": 16.9, "mean_born_charges_e": {"Hf": 4.58, "La": 4.2, "N": -2.66, "O": -2.3, "Si": 3.36}}, "run_times": ["r²SCAN+rVV10 relaxation, perturbation theory with a field and Allen–Feldman sums in our DFT code (96 atoms): 648 s on 16 vCPUs (AMD EPYC)."]}